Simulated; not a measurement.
{"formula": "AlTiV2O6", "space_group": "R3", "property": "band gap and magnetic moments under pressure", "method": {"name": "r²SCAN+U (U = 1.4 eV on Ti and 1 eV on V), from cells of slightly less and more volume with the shape and atoms relaxed, at 0 K", "program": "dft", "known_error": "In our tests of r²SCAN on nine mostly stiff crystals without moments, the gap's dE/d ln V was on average 1.0 eV from the measured one and its dE/dP 7 meV per GPa, though a soft crystal's error per GPa can be many times that, and those tests say nothing of a magnet's slopes."}, "notes": ["The remaining notes are on the crystal's structure and ground state.", "In our tests on oxides, the gap in r²SCAN with a U missed measured ones by 0.5 eV on average, and was about as often too wide as too narrow.", "r²SCAN+U can choose the wrong magnetic order, or give one to a crystal that really has none."], "caution": "Some of these results are doubtful; see the notes after them.", "values": {"gap_slope_with_pressure_meV_per_GPa": -1.2, "gap_slope_with_log_volume_eV": 0.27, "least_direct_gap_slope_with_log_volume_eV": 0.22, "log_moment_slope_with_log_volume": 0.23, "hydrostatic_bulk_modulus_GPa": 219}, "structure": {"cell": {"a": 4.993, "c": 13.724}, "sites": [["Al", "3a", 0, 0, 0], ["Ti", "3a", 0, 0, 0.4981], ["V", "3a", 0, 0, 0.2028], ["V", "3a", 0, 0, 0.7001], ["O", "9b", 0.0129, 0.3776, 0.2695], ["O", "9b", 0.0207, 0.6492, 0.7636]], "relaxed_in": "r²SCAN+U (U = 1.4 eV on Ti and 1 eV on V)", "starting_structure": "a calculated one from the Alexandria database"}, "ground_state": {"method": "r²SCAN+U", "program": "dft", "energy_above_hull_meV_per_atom": 46, "band_gap_eV": 0.62, "magnetic_order": "antiferromagnetic"}, "notes_on_the_results": {"notes": ["With 2% less and more volume (steps of 0.02 in ln V), and the shape and atoms relaxed, in the same magnetic order, the pressure changes by +4.58 and −4.16 GPa, which is a bulk modulus of 219 GPa. Each 1% of volume changes a by 0.32% and c by 0.36%.", "The r²SCAN+U gap changes by −5 meV when squeezed and by +6 meV when stretched, so dE/d ln V is 0.27 eV and dE/dP is −1.2 meV per GPa.", "The least direct gap changes by −4 meV when squeezed and by +5 meV when stretched, so its dE/d ln V is 0.22 eV and its dE/dP is −1.0 meV per GPa.", "The integral of the spin density's size, which is 0.50 μB per atom, changes by −0.47% when squeezed and by +0.46% when stretched, so d ln m/d ln V is 0.23.", "A slope of under 1 eV in the volume is within the method's error, so even its sign is unsure."]}, "run_times": {"this_property": ["r²SCAN+U relaxation in a fixed cell, 5 runs (20 atoms, 242 k-points, spin-polarised): from 15 s (2 steps) to 37 s (6 steps) on 16 vCPUs (AMD EPYC), summing to 2.3 min.", "r²SCAN+U single point with band energies, 3 runs (20 atoms, 242 k-points, bands at 32 k-points, spin-polarised): 14 to 19 s each on 16 vCPUs (AMD EPYC), summing to 48 s.", "Together these used 49 vCPU-minutes."]}}